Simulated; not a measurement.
{"material": "amorphous Y₀.₈Si₀.₂O₁.₆ on InGaSb₂", "family": "amorphous insulators on silicon, germanium and other cubic channels", "design": {"channel": "InGaSb2", "host": "Y", "guest": "Si", "share": 0.2, "nitrogen": 0}, "what": "one periodic stack of amorphous Y₀.₈Si₀.₂O₁.₆ and InGaSb₂(001), with two interfaces", "formula": "Ga24In24Y52O116Sb40Si13", "method": "A stack is periodic, with two abrupt interfaces on InGaSb₂(001), and has no native oxide, interlayer, hydrogen or fixed charge. Both of the channel's faces end in Ga and In. The insulator has just enough extra anions to take the electrons of the faces' cut bonds. The channel is an unstrained, ordered cell of eight atoms, and not a random alloy. The insulator was melted and quenched between the faces by the learned potential PET-MAD, with every mass set to 25 u, under restraints that keep the channel whole, its back bonds free of anions, the anions apart and the film unpolarised. Then r²SCAN relaxed it for up to about eight steps at one k-point, with the channel's inner planes held, and lined up the two sides by the potentials at their atoms. The insulator's edges are medians over 6 cells of the glass alone, which PET-MAD quenched and r²SCAN relaxed. They are from PBE0 with 1/ε∞ of exact exchange, in one snapshot of PET-MAD's zero-point and 300 K vibrations. The channel's edges are HSE06's at r²SCAN's lattice, with the valence edge raised as spin–orbit coupling raises r²SCAN's. The code is our DFT code, but for the channel's lattice and spin–orbit shift and the glass's ε∞, which are VASP's.", "check_against_measurements": {"summary": "This method failed its check, against internal photoemission from one group on 12 channels and photoemission from seven groups on silicon. Between channels, a change in the insulator's conduction edge over the channel's valence edge was 0.68 eV off (root mean square), where 0.5 was allowed and predicting no change gives 0.70. A change of insulator was 0.69 eV off for electrons, against 0.64, and 0.87 for holes, against 0.92. Without silica, both were about twice as far off as predicting no change. Against internal photoemission, the conduction edges of insulators other than silica lay 0.5 eV too low on silicon, on average, and 0.5 eV too high on germanium. Barriers for holes were 0.7 eV too high on average, and Al₂O₃'s and HfO₂'s on silicon 0.9 to 2.3 eV too high. Nine of the alloy channels weren't compared, SiGe among them. The channel's gap, which the barrier for electrons subtracts, is unchecked, as are the density, the permittivity and the bonds.", "properties": {}}, "caveats": ["The potential feels no long-range field, and it sets where the ions near the interface end up, and so the interface's dipole. Melting eight pairs again in r²SCAN moved their mean barriers by up to 0.7 eV, and the standard errors leave that out.", "A stack has a gap if r²SCAN gives it over 0.3 eV at its one k-point. The others are averaged in, and the mean is unsound if they are the majority.", "By our own rule, a cell is partly crystallised if its cations' strongest Bragg peak is over half a perfect crystal's. Glassy ones have 0.15 to 0.4 of it, and some lie between.", "The hybrid's gaps of these glasses can miss those of real films by about 2 eV either way. Silica's is 9.9 eV against a measured 8.9 (Afanas'ev and Stesmans, 2000)."], "caution": "Some of these results are doubtful; see the notes after them.", "this_stack": {"electron_barrier_ev": 3.277, "hole_barrier_ev": 2.873, "r2scan_gap_at_one_k_point_ev": 0.978}, "mean_of_all_stacks": {"electron_barrier_ev": 3.152, "hole_barrier_ev": 2.999, "percent_with_a_gap": 100.0}, "partly_crystallised": false, "strongest_bragg_peak_of_the_cations": 0.249, "mean_atom_of_the_channel_faces": {"bonds_to_insulator_anions": 2.125, "bonds_to_insulator_cations": 0.0, "bonds_along_the_face": 0.0, "share_with_under_four_bonds": 0.0}, "largest_force_left_ev_angstrom": 0.137, "quench_ps": 13.8, "structure_from_learned_potential": {"lattice_angstrom": [[12.697, 0.0, 0.0], [0.0, 12.697, 0.0], [0.0, 0.0, 34.764]], "sites_fractional": [["Ga", 0.9878, 0.9902, 0.4573], ["In", 0.304, 0.307, 0.472], ["Ga", 0.0022, 0.4884, 0.4551], ["In", 0.265, 0.7611, 0.4535], ["Ga", 0.4643, 0.9714, 0.4547], ["In", 0.8078, 0.2801, 0.4574], ["Ga", 0.4973, 0.4954, 0.4463], ["In", 0.7847, 0.7958, 0.4549], ["Sb", 0.1356, 0.3701, 0.416], ["Sb", 0.3783, 0.1373, 0.4175], ["Sb", 0.1137, 0.874, 0.4127], ["Sb", 0.3835, 0.6289, 0.4059], ["Sb", 0.6246, 0.3572, 0.4134], ["Sb", 0.8991, 0.1309, 0.4088], ["Sb", 0.6138, 0.8772, 0.4116], ["Sb", 0.8861, 0.6282, 0.4133], ["Ga", 0.0104, 0.2552, 0.3649], ["In", 0.2503, 0.0056, 0.3678], ["Ga", 0.9999, 0.7485, 0.3655], ["In", 0.2479, 0.499, 0.3648], ["Ga", 0.5007, 0.2444, 0.3664], ["In", 0.7523, 0.0065, 0.3667], ["Ga", 0.5042, 0.7524, 0.3639], ["In", 0.7463, 0.4986, 0.3678], ["Sb", 0.1164, 0.125, 0.3196], ["Sb", 0.3836, 0.375, 0.3196], ["Sb", 0.1164, 0.625, 0.3196], ["Sb", 0.3836, 0.875, 0.3196], ["Sb", 0.6164, 0.125, 0.3196], ["Sb", 0.8836, 0.375, 0.3196], ["Sb", 0.6164, 0.625, 0.3196], ["Sb", 0.8836, 0.875, 0.3196], ["Ga", 0.0, 0.0, 0.2739], ["In", 0.25, 0.25, 0.2739], ["Ga", 0.0, 0.5, 0.2739], ["In", 0.25, 0.75, 0.2739], ["Ga", 0.5, 0.0, 0.2739], ["In", 0.75, 0.25, 0.2739], ["Ga", 0.5, 0.5, 0.2739], ["In", 0.75, 0.75, 0.2739], ["Sb", 0.1164, 0.375, 0.2283], ["Sb", 0.3836, 0.125, 0.2283], ["Sb", 0.1164, 0.875, 0.2283], ["Sb", 0.3836, 0.625, 0.2283], ["Sb", 0.6164, 0.375, 0.2283], ["Sb", 0.8836, 0.125, 0.2283], ["Sb", 0.6164, 0.875, 0.2283], ["Sb", 0.8836, 0.625, 0.2283], ["Ga", 0.0, 0.25, 0.1826], ["In", 0.25, 0.0, 0.1826], ["Ga", 0.0, 0.75, 0.1826], ["In", 0.25, 0.5, 0.1826], ["Ga", 0.5, 0.25, 0.1826], ["In", 0.75, 0.0, 0.1826], ["Ga", 0.5, 0.75, 0.1826], ["In", 0.75, 0.5, 0.1826], ["Sb", 0.1164, 0.125, 0.137], ["Sb", 0.3836, 0.375, 0.137], ["Sb", 0.1164, 0.625, 0.137], ["Sb", 0.3836, 0.875, 0.137], ["Sb", 0.6164, 0.125, 0.137], ["Sb", 0.8836, 0.375, 0.137], ["Sb", 0.6164, 0.625, 0.137], ["Sb", 0.8836, 0.875, 0.137], ["Ga", 0.0044, 0.9978, 0.0909], ["In", 0.2417, 0.2572, 0.0909], ["Ga", 0.9966, 0.5016, 0.0893], ["In", 0.2486, 0.7508, 0.0883], ["Ga", 0.5053, 0.9934, 0.0929], ["In", 0.7506, 0.2499, 0.0885], ["Ga", 0.4949, 0.5041, 0.0914], ["In", 0.7457, 0.754, 0.0923], ["Sb", 0.0993, 0.3644, 0.0408], ["Sb", 0.3717, 0.1117, 0.0527], ["Sb", 0.1012, 0.8721, 0.0399], ["Sb", 0.3749, 0.6148, 0.0434], ["Sb", 0.6053, 0.3736, 0.0448], ["Sb", 0.8987, 0.125, 0.0426], ["Sb", 0.6416, 0.8996, 0.0461], ["Sb", 0.8561, 0.6121, 0.0452], ["Ga", 0.0223, 0.2091, 0.9863], ["In", 0.2304, 0.0231, 0.9987], ["Ga", 0.9328, 0.7632, 0.0026], ["In", 0.2435, 0.4363, 0.9883], ["Ga", 0.4674, 0.2502, 0.0091], ["In", 0.8052, 0.005, 0.9861], ["Ga", 0.5216, 0.7504, 0.0174], ["In", 0.705, 0.5122, 0.993], ["Si", 0.1317, 0.8451, 0.6835], ["Y", 0.6065, 0.1454, 0.5226], ["O", 0.2, 0.8536, 0.6452], ["O", 0.2042, 0.3783, 0.6011], ["O", 0.4888, 0.934, 0.8515], ["O", 0.3727, 0.0064, 0.6695], ["O", 0.9499, 0.2653, 0.9452], ["Y", 0.7773, 0.4134, 0.6496], ["O", 0.1544, 0.4268, 0.8501], ["Y", 0.3406, 0.0551, 0.8301], ["Si", 0.4543, 0.8414, 0.8197], ["O", 0.4972, 0.5383, 0.7693], ["O", 0.5701, 0.0081, 0.9213], ["Y", 0.863, 0.8861, 0.675], ["O", 0.8202, 0.3641, 0.58], ["Y", 0.891, 0.4752, 0.5384], ["O", 0.2836, 0.933, 0.8725], ["Y", 0.1521, 0.0029, 0.9034], ["Y", 0.7959, 0.5172, 0.8974], ["O", 0.6015, 0.6448, 0.9827], ["Y", 0.2694, 0.2296, 0.7439], ["O", 0.4504, 0.5389, 0.9003], ["Y", 0.2939, 0.4628, 0.8898], ["Y", 0.382, 0.5718, 0.5348], ["O", 0.6606, 0.5088, 0.6151], ["O", 0.3975, 0.4484, 0.4838], ["Y", 0.6246, 0.0537, 0.8578], ["O", 0.6602, 0.7391, 0.5803], ["O", 0.5073, 0.0139, 0.5035], ["O", 0.9629, 0.2828, 0.8482], ["O", 0.9546, 0.0497, 0.795], ["Y", 0.0756, 0.1671, 0.8195], ["O", 0.5426, 0.3382, 0.786], ["Y", 0.3095, 0.2161, 0.9366], ["Si", 0.8599, 0.35, 0.8331], ["Y", 0.1694, 0.6953, 0.9434], ["Y", 0.7019, 0.9364, 0.6037], ["Y", 0.9804, 0.6595, 0.6085], ["Si", 0.7685, 0.7398, 0.5516], ["Y", 0.7239, 0.6748, 0.6419], ["O", 0.3734, 0.8685, 0.4769], ["O", 0.5162, 0.8763, 0.5987], ["O", 0.8025, 0.8006, 0.7866], ["Y", 0.4173, 0.6488, 0.7306], ["O", 0.7736, 0.5437, 0.7572], ["O", 0.2003, 0.3575, 0.9321], ["Y", 0.7009, 0.3917, 0.7441], ["Y", 0.0448, 0.0207, 0.7387], ["Y", 0.7834, 0.2531, 0.9236], ["O", 0.487, 0.1695, 0.9632], ["O", 0.9755, 0.2899, 0.6272], ["O", 0.7801, 0.2391, 0.6341], ["O", 0.7195, 0.7029, 0.508], ["Y", 0.0158, 0.3095, 0.7203], ["O", 0.499, 0.1542, 0.834], ["O", 0.9679, 0.4891, 0.9043], ["O", 0.678, 0.8353, 0.6615], ["O", 0.0322, 0.9272, 0.6812], ["O", 0.8915, 0.4763, 0.8291], ["O", 0.7836, 0.9897, 0.7233], ["O", 0.0793, 0.4869, 0.7236], ["O", 0.1154, 0.8451, 0.8162], ["O", 0.557, 0.7996, 0.797], ["O", 0.0949, 0.7224, 0.693], ["Si", 0.8847, 0.0278, 0.8931], ["Y", 0.6617, 0.7736, 0.9449], ["O", 0.2039, 0.5368, 0.5532], ["Y", 0.1683, 0.0969, 0.5382], ["O", 0.3814, 0.3029, 0.8913], ["Si", 0.588, 0.1245, 0.9401], ["O", 0.4313, 0.4539, 0.8332], ["O", 0.4884, 0.3195, 0.6287], ["O", 0.7587, 0.1683, 0.4967], ["O", 0.8988, 0.1671, 0.5694], ["O", 0.0457, 0.5577, 0.5007], ["O", 0.6848, 0.5722, 0.8506], ["O", 0.4382, 0.8093, 0.7129], ["Y", 0.4347, 0.6494, 0.9456], ["O", 0.8607, 0.7731, 0.6265], ["O", 0.9986, 0.0398, 0.8705], ["Y", 0.3564, 0.9544, 0.7342], ["O", 0.3943, 0.7399, 0.8388], ["Y", 0.1388, 0.2384, 0.6307], ["Y", 0.0406, 0.5704, 0.8539], ["Y", 0.9203, 0.7732, 0.9132], ["O", 0.0071, 0.7053, 0.9632], ["Y", 0.8007, 0.6239, 0.8102], ["O", 0.6939, 0.0489, 0.5583], ["O", 0.3631, 0.8995, 0.7944], ["O", 0.1412, 0.5704, 0.6274], ["O", 0.7923, 0.1094, 0.8805], ["O", 0.3566, 0.3176, 0.9855], ["O", 0.2859, 0.9796, 0.558], ["Y", 0.1974, 0.5738, 0.6874], ["O", 0.8648, 0.9265, 0.475], ["O", 0.5447, 0.7395, 0.9022], ["O", 0.8596, 0.3927, 0.708], ["O", 0.1597, 0.2424, 0.6929], ["O", 0.8033, 0.8604, 0.5514], ["O", 0.0308, 0.049, 0.5032], ["Y", 0.52, 0.9029, 0.6691], ["O", 0.5561, 0.5726, 0.5304], ["O", 0.7737, 0.3469, 0.8689], ["Y", 0.5041, 0.4822, 0.648], ["O", 0.4326, 0.4724, 0.5802], ["O", 0.829, 0.8419, 0.973], ["Y", 0.52, 0.3094, 0.8593], ["O", 0.3719, 0.5519, 0.682], ["O", 0.9774, 0.8617, 0.7556], ["Si", 0.5295, 0.7469, 0.593], ["O", 0.0964, 0.8343, 0.9046], ["O", 0.847, 0.9087, 0.8799], ["O", 0.1511, 0.6246, 0.8099], ["O", 0.2547, 0.6321, 0.7435], ["O", 0.611, 0.587, 0.4584], ["O", 0.5376, 0.9972, 0.7299], ["O", 0.5282, 0.6797, 0.6318], ["O", 0.8165, 0.0098, 0.638], ["O", 0.6763, 0.0443, 0.7971], ["Y", 0.9569, 0.8938, 0.825], ["O", 0.8136, 0.3007, 0.7933], ["Y", 0.2239, 0.7719, 0.8576], ["O", 0.8399, 0.7393, 0.7127], ["O", 0.1906, 0.8851, 0.7241], ["O", 0.7815, 0.6705, 0.9249], ["O", 0.3017, 0.0245, 0.9432], ["O", 0.6988, 0.1305, 0.964], ["O", 0.3168, 0.177, 0.6186], ["O", 0.489, 0.8157, 0.9708], ["Y", 0.9086, 0.5588, 0.7169], ["Y", 0.259, 0.9994, 0.6207], ["Y", 0.1824, 0.4678, 0.7839], ["Y", 0.375, 0.3054, 0.5796], ["Y", 0.4187, 0.8992, 0.916], ["O", 0.1154, 0.3073, 0.7738], ["Y", 0.7366, 0.1176, 0.6763], ["O", 0.3163, 0.7644, 0.9243], ["O", 0.0187, 0.4875, 0.5801], ["O", 0.865, 0.5677, 0.6539], ["O", 0.1742, 0.6239, 0.8887], ["Si", 0.8734, 0.2552, 0.601], ["O", 0.9093, 0.3961, 0.4804], ["O", 0.9064, 0.0347, 0.9389], ["Y", 0.6108, 0.4268, 0.5636], ["O", 0.5296, 0.2802, 0.5467], ["O", 0.4288, 0.2266, 0.7147], ["O", 0.6875, 0.2103, 0.7312], ["O", 0.7269, 0.4892, 0.5157], ["O", 0.4425, 0.7286, 0.559], ["Y", 0.6601, 0.9086, 0.7595], ["O", 0.3702, 0.1045, 0.7712], ["Si", 0.6541, 0.5868, 0.5016], ["O", 0.9223, 0.7008, 0.8549], ["Y", 0.0504, 0.3471, 0.9008], ["Si", 0.1309, 0.6247, 0.5272], ["O", 0.6093, 0.2035, 0.9027], ["O", 0.1667, 0.0976, 0.7713], ["O", 0.1399, 0.14, 0.9663], ["O", 0.2805, 0.5583, 0.9525], ["O", 0.5944, 0.0579, 0.6483], ["Si", 0.889, 0.7707, 0.7537], ["O", 0.6389, 0.4422, 0.6884], ["O", 0.9558, 0.6669, 0.7684], ["O", 0.2024, 0.1351, 0.8626], ["Y", 0.4554, 0.1694, 0.6586], ["Y", 0.418, 0.8987, 0.538], ["Si", 0.1423, 0.4868, 0.5921], ["O", 0.0716, 0.7006, 0.5561], ["O", 0.1284, 0.095, 0.5969], ["Y", 0.127, 0.7415, 0.7647], ["Y", 0.8142, 0.1319, 0.7681], ["O", 0.2331, 0.6719, 0.5033], ["O", 0.7376, 0.4193, 0.9451], ["O", 0.9412, 0.1569, 0.7252], ["Y", 0.5325, 0.1611, 0.7613], ["O", 0.3356, 0.3908, 0.7696], ["Y", 0.851, 0.0445, 0.5304], ["Y", 0.5221, 0.6214, 0.8535], ["O", 0.269, 0.2375, 0.5246], ["O", 0.8439, 0.6415, 0.5635], ["Si", 0.4503, 0.4306, 0.787]]}, "structure_after_r2scan": {"lattice_angstrom": [[12.697, 0.0, 0.0], [0.0, 12.697, 0.0], [0.0, 0.0, 34.764]], "sites_fractional": [["Ga", 0.9842, 0.9905, 0.4577], ["In", 0.3027, 0.3057, 0.4721], ["Ga", 0.9989, 0.4886, 0.455], ["In", 0.2637, 0.7605, 0.4534], ["Ga", 0.4632, 0.9723, 0.4544], ["In", 0.805, 0.2796, 0.4575], ["Ga", 0.4946, 0.4946, 0.4461], ["In", 0.7821, 0.796, 0.4555], ["Sb", 0.134, 0.3701, 0.4167], ["Sb", 0.3784, 0.1384, 0.4174], ["Sb", 0.1112, 0.8734, 0.4132], ["Sb", 0.3831, 0.6298, 0.4058], ["Sb", 0.6225, 0.3568, 0.4134], ["Sb", 0.8986, 0.1325, 0.4087], ["Sb", 0.613, 0.8768, 0.4119], ["Sb", 0.8851, 0.6306, 0.4137], ["Ga", 0.011, 0.2559, 0.3647], ["In", 0.249, 0.005, 0.3683], ["Ga", 0.9995, 0.748, 0.3652], ["In", 0.2468, 0.4984, 0.3651], ["Ga", 0.5006, 0.2443, 0.3659], ["In", 0.7514, 0.0064, 0.367], ["Ga", 0.5049, 0.7527, 0.3637], ["In", 0.7462, 0.4998, 0.3685], ["Sb", 0.1164, 0.125, 0.3196], ["Sb", 0.3836, 0.375, 0.3196], ["Sb", 0.1164, 0.625, 0.3196], ["Sb", 0.3836, 0.875, 0.3196], ["Sb", 0.6164, 0.125, 0.3196], ["Sb", 0.8836, 0.375, 0.3196], ["Sb", 0.6164, 0.625, 0.3196], ["Sb", 0.8836, 0.875, 0.3196], ["Ga", 0.0, 0.0, 0.2739], ["In", 0.25, 0.25, 0.2739], ["Ga", 0.0, 0.5, 0.2739], ["In", 0.25, 0.75, 0.2739], ["Ga", 0.5, 0.0, 0.2739], ["In", 0.75, 0.25, 0.2739], ["Ga", 0.5, 0.5, 0.2739], ["In", 0.75, 0.75, 0.2739], ["Sb", 0.1164, 0.375, 0.2283], ["Sb", 0.3836, 0.125, 0.2283], ["Sb", 0.1164, 0.875, 0.2283], ["Sb", 0.3836, 0.625, 0.2283], ["Sb", 0.6164, 0.375, 0.2283], ["Sb", 0.8836, 0.125, 0.2283], ["Sb", 0.6164, 0.875, 0.2283], ["Sb", 0.8836, 0.625, 0.2283], ["Ga", 0.0, 0.25, 0.1826], ["In", 0.25, 0.0, 0.1826], ["Ga", 0.0, 0.75, 0.1826], ["In", 0.25, 0.5, 0.1826], ["Ga", 0.5, 0.25, 0.1826], ["In", 0.75, 0.0, 0.1826], ["Ga", 0.5, 0.75, 0.1826], ["In", 0.75, 0.5, 0.1826], ["Sb", 0.1164, 0.125, 0.137], ["Sb", 0.3836, 0.375, 0.137], ["Sb", 0.1164, 0.625, 0.137], ["Sb", 0.3836, 0.875, 0.137], ["Sb", 0.6164, 0.125, 0.137], ["Sb", 0.8836, 0.375, 0.137], ["Sb", 0.6164, 0.625, 0.137], ["Sb", 0.8836, 0.875, 0.137], ["Ga", 0.0041, 0.9981, 0.0906], ["In", 0.2424, 0.2555, 0.0905], ["Ga", 0.9966, 0.5013, 0.0892], ["In", 0.2481, 0.7498, 0.0884], ["Ga", 0.5053, 0.9934, 0.0927], ["In", 0.7496, 0.2518, 0.0876], ["Ga", 0.4984, 0.5011, 0.0908], ["In", 0.745, 0.7542, 0.0918], ["Sb", 0.0986, 0.3637, 0.041], ["Sb", 0.3727, 0.1105, 0.0518], ["Sb", 0.1014, 0.8713, 0.0397], ["Sb", 0.3737, 0.6114, 0.0443], ["Sb", 0.612, 0.378, 0.0418], ["Sb", 0.8962, 0.1232, 0.0427], ["Sb", 0.639, 0.8993, 0.0452], ["Sb", 0.8573, 0.6113, 0.0452], ["Ga", 0.0218, 0.2085, 0.9871], ["In", 0.2296, 0.021, 0.9981], ["Ga", 0.9335, 0.7623, 0.0028], ["In", 0.2445, 0.4323, 0.9885], ["Ga", 0.4712, 0.2497, 0.0092], ["In", 0.8072, 0.0018, 0.9852], ["Ga", 0.5163, 0.7492, 0.0182], ["In", 0.7152, 0.5236, 0.9875], ["Si", 0.1271, 0.8409, 0.6824], ["Y", 0.6042, 0.1464, 0.5214], ["O", 0.1985, 0.8497, 0.6448], ["O", 0.2001, 0.3753, 0.5995], ["O", 0.4893, 0.9295, 0.8519], ["O", 0.3679, 0.0052, 0.67], ["O", 0.9495, 0.2532, 0.9443], ["Y", 0.7697, 0.4119, 0.649], ["O", 0.1537, 0.4173, 0.8489], ["Y", 0.3446, 0.0518, 0.8312], ["Si", 0.4543, 0.838, 0.8197], ["O", 0.4887, 0.5356, 0.7693], ["O", 0.57, 0.0045, 0.9214], ["Y", 0.8558, 0.8809, 0.674], ["O", 0.8201, 0.3632, 0.5804], ["Y", 0.8861, 0.4746, 0.538], ["O", 0.2824, 0.9255, 0.8719], ["Y", 0.151, 0.9949, 0.901], ["Y", 0.8023, 0.518, 0.8957], ["O", 0.5948, 0.6422, 0.9836], ["Y", 0.2639, 0.2265, 0.7418], ["O", 0.4477, 0.5334, 0.9006], ["Y", 0.2926, 0.4558, 0.8891], ["Y", 0.3767, 0.5718, 0.534], ["O", 0.6542, 0.5068, 0.6138], ["O", 0.3947, 0.4469, 0.4835], ["Y", 0.6261, 0.0491, 0.8579], ["O", 0.6538, 0.7377, 0.5802], ["O", 0.5066, 0.0127, 0.5033], ["O", 0.9609, 0.2759, 0.8457], ["O", 0.9526, 0.0523, 0.792], ["Y", 0.0759, 0.1661, 0.8152], ["O", 0.5374, 0.3352, 0.7855], ["Y", 0.3112, 0.212, 0.9381], ["Si", 0.8578, 0.3451, 0.8319], ["Y", 0.1671, 0.6884, 0.9418], ["Y", 0.6911, 0.9394, 0.6037], ["Y", 0.9752, 0.6561, 0.6081], ["Si", 0.7621, 0.7395, 0.5517], ["Y", 0.7173, 0.6715, 0.6415], ["O", 0.3717, 0.8692, 0.4759], ["O", 0.5098, 0.8744, 0.5996], ["O", 0.8019, 0.7991, 0.7884], ["Y", 0.4108, 0.645, 0.7298], ["O", 0.767, 0.5398, 0.757], ["O", 0.201, 0.3519, 0.9321], ["Y", 0.6942, 0.3892, 0.7432], ["Y", 0.0349, 0.021, 0.7344], ["Y", 0.7824, 0.254, 0.9227], ["O", 0.4897, 0.1661, 0.9639], ["O", 0.9735, 0.2886, 0.6286], ["O", 0.7779, 0.2377, 0.6342], ["O", 0.7144, 0.7033, 0.5078], ["Y", 0.0095, 0.3078, 0.7166], ["O", 0.5014, 0.1492, 0.8336], ["O", 0.9708, 0.4701, 0.9038], ["O", 0.6729, 0.8327, 0.6616], ["O", 0.0269, 0.9221, 0.679], ["O", 0.8908, 0.4702, 0.827], ["O", 0.7807, 0.9871, 0.723], ["O", 0.0716, 0.4843, 0.7222], ["O", 0.1081, 0.8388, 0.8159], ["O", 0.5573, 0.7973, 0.797], ["O", 0.0889, 0.7187, 0.6919], ["Si", 0.8853, 0.0192, 0.8925], ["Y", 0.6581, 0.7689, 0.9465], ["O", 0.1997, 0.5355, 0.5524], ["Y", 0.1668, 0.0942, 0.5373], ["O", 0.3805, 0.2944, 0.8911], ["Si", 0.5896, 0.1208, 0.94], ["O", 0.4272, 0.4483, 0.8334], ["O", 0.4803, 0.3186, 0.6289], ["O", 0.7592, 0.1685, 0.4973], ["O", 0.8993, 0.1663, 0.5705], ["O", 0.0419, 0.5582, 0.5003], ["O", 0.6818, 0.5689, 0.8512], ["O", 0.4307, 0.8069, 0.7133], ["Y", 0.4322, 0.644, 0.946], ["O", 0.8563, 0.7674, 0.6267], ["O", 0.9968, 0.0346, 0.8686], ["Y", 0.3483, 0.9529, 0.7346], ["O", 0.3938, 0.7367, 0.8389], ["Y", 0.1364, 0.2341, 0.629], ["Y", 0.0399, 0.5584, 0.8545], ["Y", 0.9164, 0.7697, 0.9142], ["O", 0.0066, 0.7043, 0.9632], ["Y", 0.7969, 0.6182, 0.8102], ["O", 0.6894, 0.0513, 0.5583], ["O", 0.3634, 0.8976, 0.7946], ["O", 0.1362, 0.5665, 0.6265], ["O", 0.7928, 0.1023, 0.882], ["O", 0.3608, 0.3174, 0.9854], ["O", 0.2856, 0.9784, 0.557], ["Y", 0.1913, 0.5711, 0.6863], ["O", 0.862, 0.9264, 0.4753], ["O", 0.5427, 0.7352, 0.9028], ["O", 0.8514, 0.3905, 0.7072], ["O", 0.1548, 0.2401, 0.6907], ["O", 0.796, 0.8602, 0.5516], ["O", 0.0276, 0.0485, 0.5034], ["Y", 0.5148, 0.901, 0.6706], ["O", 0.5498, 0.5734, 0.5282], ["O", 0.7728, 0.3442, 0.8678], ["Y", 0.497, 0.4812, 0.647], ["O", 0.4289, 0.4711, 0.5789], ["O", 0.8247, 0.837, 0.9738], ["Y", 0.5186, 0.3047, 0.859], ["O", 0.3649, 0.5486, 0.6813], ["O", 0.9726, 0.86, 0.7542], ["Si", 0.5234, 0.7454, 0.5933], ["O", 0.0927, 0.8247, 0.9026], ["O", 0.847, 0.9014, 0.8771], ["O", 0.1433, 0.6194, 0.8091], ["O", 0.2482, 0.6273, 0.7429], ["O", 0.6101, 0.5859, 0.457], ["O", 0.5324, 0.9932, 0.7307], ["O", 0.5226, 0.6771, 0.6318], ["O", 0.8109, 0.0063, 0.6374], ["O", 0.6776, 0.0398, 0.7973], ["Y", 0.9538, 0.9016, 0.822], ["O", 0.8074, 0.2971, 0.7925], ["Y", 0.2205, 0.765, 0.8561], ["O", 0.831, 0.7376, 0.7136], ["O", 0.1845, 0.8805, 0.7232], ["O", 0.7775, 0.654, 0.9341], ["O", 0.2978, 0.0208, 0.9421], ["O", 0.702, 0.1267, 0.9631], ["O", 0.3143, 0.1732, 0.6172], ["O", 0.4855, 0.8121, 0.971], ["Y", 0.9009, 0.5562, 0.7166], ["Y", 0.2573, 0.9948, 0.6196], ["Y", 0.1767, 0.464, 0.7823], ["Y", 0.3716, 0.3029, 0.5787], ["Y", 0.4181, 0.8922, 0.9156], ["O", 0.1099, 0.304, 0.7711], ["Y", 0.7356, 0.1156, 0.6762], ["O", 0.3135, 0.7597, 0.9249], ["O", 0.0147, 0.4841, 0.579], ["O", 0.8575, 0.5646, 0.6537], ["O", 0.1763, 0.6151, 0.8873], ["Si", 0.8722, 0.2549, 0.6016], ["O", 0.9061, 0.3963, 0.4802], ["O", 0.9126, 0.0137, 0.9379], ["Y", 0.603, 0.4286, 0.5621], ["O", 0.5257, 0.2796, 0.5461], ["O", 0.4234, 0.2199, 0.7142], ["O", 0.6808, 0.2072, 0.7304], ["O", 0.7218, 0.4894, 0.5153], ["O", 0.4376, 0.7269, 0.559], ["Y", 0.658, 0.9056, 0.7596], ["O", 0.3629, 0.104, 0.7725], ["Si", 0.6502, 0.5872, 0.5004], ["O", 0.9036, 0.6676, 0.8634], ["Y", 0.0537, 0.3308, 0.8992], ["Si", 0.1271, 0.6244, 0.5267], ["O", 0.6095, 0.2002, 0.9026], ["O", 0.1592, 0.0949, 0.765], ["O", 0.1417, 0.1413, 0.9686], ["O", 0.2786, 0.5543, 0.953], ["O", 0.5911, 0.0553, 0.6483], ["Si", 0.884, 0.7689, 0.754], ["O", 0.6321, 0.4447, 0.6878], ["O", 0.9498, 0.6644, 0.7684], ["O", 0.1988, 0.1271, 0.8593], ["Y", 0.4517, 0.1665, 0.6578], ["Y", 0.416, 0.8966, 0.5368], ["Si", 0.1381, 0.484, 0.5909], ["O", 0.0678, 0.6991, 0.5562], ["O", 0.1272, 0.0895, 0.596], ["Y", 0.12, 0.7374, 0.7637], ["Y", 0.8085, 0.1318, 0.767], ["O", 0.2296, 0.672, 0.5031], ["O", 0.7412, 0.4171, 0.9433], ["O", 0.9306, 0.1569, 0.7218], ["Y", 0.5265, 0.1573, 0.7608], ["O", 0.3305, 0.3863, 0.7695], ["Y", 0.8483, 0.0445, 0.5315], ["Y", 0.5194, 0.6165, 0.8541], ["O", 0.2676, 0.2357, 0.5244], ["O", 0.8382, 0.6414, 0.5632], ["Si", 0.4446, 0.4268, 0.787]]}, "definitions": "The barrier for holes is the channel's valence edge less the insulator's, and that for electrons is the insulator's conduction edge less the channel's. By our own rule, the glass's valence edge passes over one filled level for every 20 anions, which in oxides usually puts it 0.2 to 0.7 eV under the highest, and with nitrogen can put it further. Its conduction edge passes over up to as many empty levels that are spread over fewer than ten atoms.", "notes_on_the_results": {"caveats": ["The channel has next to no gap in this calculation, and any that the real one has would lower the barrier for electrons."]}, "run_times": ["r²SCAN and HSE06 on the channel's crystal in our DFT code (8 atoms): 296 s on 16 vCPUs (Intel Xeon).", "melt, quench and vibrations of the glass with PET-MAD, 6 runs (104 atoms): 2,905 to 3,006 s each on 4 vCPUs (AMD EPYC).", "r²SCAN relaxation of the glass in our DFT code, 6 runs (104 atoms): 149 to 583 s each on 16 vCPUs (AMD EPYC, Intel Xeon).", "levels of the glass in our DFT code, once with HSE06 and twice with dielectric-dependent PBE0, 6 runs (104 atoms): 224 to 432 s each on 16 vCPUs (AMD EPYC, Intel Xeon).", "melt and quench of the insulator on the channel with PET-MAD, 10 runs (269 atoms): 813 to 1,860 s each on 16 vCPUs (AMD EPYC).", "r²SCAN relaxation of the stack in our DFT code, 10 runs (269 atoms): 345 to 575 s each on 16 vCPUs (AMD EPYC, Intel Xeon)."]}